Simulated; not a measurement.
{"formula": "Cr3S4", "space_group": "C2/m", "property": "effective masses", "method": {"name": "HSE06 without spin–orbit coupling or phonons, as the bare bands' conductivity masses, averaged over each edge's carriers at 300 K", "program": "dft"}, "notes": ["The masses are averaged over any magnetic domains, with the moments held in their order, which a real crystal may have lost at 300 K.", "Holes at 300 K, from the DFT code's levels in HSE06, without spin–orbit coupling, which isn't set up here for magnets. The sums are on a k-mesh of 10,080 points, which is filled where there are carriers. HSE06's levels were found at 282 distinct points, and give a gap of 0.15 eV.", "HSE06 can open a false gap in a magnetic chalcogenide, pnictide or intermetallic compound of V, Cr, Fe, Co or Ni that is really a metal, or make a real gap far too wide: in one of our tests three times the measured one.", "The remaining notes are on the crystal's structure and ground state.", "Without a U, r²SCAN can turn an insulating sulfide or selenide with moments into a metal, as r²SCAN did GaV₄S₈ in our tests, though most such metals had no gap in HSE06 either.", "r²SCAN can give a metal moments that are too large, or that the real one lacks, and can choose the wrong order.", "r²SCAN's large moments on Cr made several metals' volumes over 5% too large in our tests."], "caution": "Some of these results are doubtful; see the notes after them.", "values": {"electron_mass_mₑ": 1.1, "electron_mass_in_the_lightest_direction_mₑ": 0.51, "electron_mass_in_the_heaviest_direction_mₑ": "over 50", "electron_density_of_states_mass_mₑ": 2.0, "effective_density_of_conduction_states_at_300_K_per_cm3": 7.1e+19, "hole_mass_mₑ": 0.7, "hole_mass_in_the_lightest_direction_mₑ": 0.41, "hole_mass_in_the_heaviest_direction_mₑ": 1.3, "hole_density_of_states_mass_mₑ": 0.8, "effective_density_of_valence_states_at_300_K_per_cm3": 1.8e+19}, "structure": {"cell": {"a": 12.665, "b": 3.47, "c": 5.966, "beta": 116.75}, "sites": [["Cr", "2a", 0, 0, 0], ["Cr", "4i", 0.2588, 0, 0.2794], ["S", "4i", 0.1242, 0, 0.4558], ["S", "4i", 0.3628, 0, 0.0196]], "relaxed_in": "r²SCAN", "starting_structure": "a calculated one from the Materials Project"}, "ground_state": {"method": "r²SCAN", "program": "dft", "energy_above_hull_meV_per_atom": 0, "magnetic_order": "antiferromagnetic"}, "notes_on_the_results": {"notes": ["Electrons at 300 K, from the DFT code's levels in HSE06, without spin–orbit coupling, which isn't set up here for magnets. The sums are on a k-mesh of 2,640 points, which is filled where there are carriers. HSE06's levels were found at 144 distinct points, and give a gap of 0.15 eV.", "Over all their valleys, the conductivity mass is 0.51 mₑ along a, 1.13 along b and 200 normal to the ab plane, with a harmonic mean of 1.06. The density-of-states mass is 2.01 mₑ, and so the complexity factor is 2.6, which is that mass over the conductivity mass's harmonic mean in all three directions, both unrounded, to the power 3/2. Among the calculated states within 0.1 eV of the edge, the next band of its spin lies at least 0.60 eV higher at the same wavevector.", "A mass over 50 mₑ is only rough.", "The magnetic cell is twice as large as the crystal's primitive cell. That folds the bands, so the next band can be the same one, brought from another wavevector.", "Over all their valleys, the conductivity mass is 0.41 mₑ along b, 0.99 at 18° from the normal to the ab plane and 1.25 at 18° from a, with a harmonic mean of 0.70. The density-of-states mass is 0.80 mₑ, and so the complexity factor is 1.2, which is that mass over the conductivity mass's harmonic mean in all three directions, both unrounded, to the power 3/2. Among the calculated states within 0.1 eV of the edge, the next band of its spin lies at least 1.96 eV lower at the same wavevector.", "The remaining notes are on the crystal's structure and ground state.", "Against the structure on which the magnetic orders were first compared, the lowest one's relaxation strains the crystal by up to 1.9% and shifts atoms by up to 0.07 Å."], "on_the_method": {"known_error": "We have no test on magnets or on so narrow a gap, and in our tests on 15 crystals without moments and with gaps over 1 eV, HSE06's electron masses were typically 10% from the measured ones, while holes' are less sure."}}, "run_times": {"this_property": ["HSE06 single point with band energies, 58 runs (14 atoms, 100 k-points, spin-polarised): from 9.2 min to 42 min (both of those: bands at 8 k-points) on 16 vCPUs, summing to 19 h.", "HSE06 single point with band energies (14 atoms, 100 k-points, bands at 7 k-points, spin-polarised): 5.2 min on 32 vCPUs (Intel Xeon).", "PBEsol+U single point, 6 runs (14 atoms, 24 k-points, spin-polarised): 28 to 67 s each on 4 vCPUs (Intel Xeon), summing to 4.2 min.", "PBEsol+U search for the lowest filling of the orbitals (14 atoms, 24 k-points, spin-polarised, light settings): 5.3 min on 4 vCPUs (Intel Xeon).", "Together these used 315 vCPU-hours."]}}